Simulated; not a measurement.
{"formula": "BaCuRuO5", "space_group": "P-1", "property": "electronic permittivity and Born charges", "method": {"name": "HSE06 perturbation theory, with the ions held, on the structure from r²SCAN, in its magnetic order", "program": "dft", "known_error": "In our tests of HSE06 on 15 magnetic insulators, beside four in which it gave no value or didn't finish, the electronic permittivity was typically 6% from the measured one, and no crystal's mean error was much over 10%, except in two compounds of Eu, whose values were 20 and 51% too high, but no tested crystal had a moment on a 4d or 5d metal."}, "notes": ["HSE06, or a U, can also open a gap in a crystal that is really a metal, and an insulator's response then doesn't apply to it.", "The indices and the reflectance, at normal incidence, hold well below the gap and above the vibrations, and the polarisability is by Clausius and Mossotti's relation. A single permittivity is a mean over directions, and the single index and the reflectance follow from the mean electronic permittivity. The principal indices are listed lowest first, and the birefringence is their spread.", "Tensors have x along a and y in the plane of a and b, and a Born tensor is that of the atom at its site's listed position, with a row for each direction of the field. An element's sites are numbered in the structure's order.", "The structure's stability wasn't tested in HSE06.", "The remaining notes are on the crystal's structure and ground state.", "r²SCAN binds monovalent Cu in oxides too weakly against divalent Cu and the metal, by about 0.1 eV for each Cu atom in our test against measurement. So it makes Cu₂O unstable against CuO and Cu, though the real one is stable.", "Without a U, r²SCAN can turn an insulating oxide or halide with moments into a metal.", "r²SCAN can give a metal moments that are too large, or that the real one lacks, and can choose the wrong order."], "caution": "Some of these results are doubtful; see the notes after them.", "structure": {"cell": {"a": 5.598, "b": 5.964, "c": 7.275, "alpha": 110.93, "beta": 97.42, "gamma": 108.38}, "sites": [["Ba", "2i", 0.3599, 0.6921, 0.1797], ["Cu", "2i", 0.2852, 0.6562, 0.6717], ["Ru", "1a", 0, 0, 0], ["Ru", "1b", 0, 0, 0.5], ["O", "2i", 0.0378, 0.1503, 0.7969], ["O", "2i", 0.0654, 0.7047, 0.8458], ["O", "2i", 0.2593, 0.8673, 0.5443], ["O", "2i", 0.2628, 0.3159, 0.5509], ["O", "2i", 0.3631, 0.1903, 0.119]], "relaxed_in": "r²SCAN", "starting_structure": "a calculated one from the Alexandria database"}, "values": {"electronic_permittivity": 8.81, "refractive_index": 2.97, "principal_refractive_indices": [2.718, 2.898, 3.265], "birefringence": 0.546, "reflectance_below_the_gap": 0.246, "electronic_polarisability_Å3_per_formula_unit": 17.9, "electronic_permittivity_tensor": [[8.54, -1.15, 0.24], [-1.15, 9.95, 0.61], [0.24, 0.61, 7.95]], "born_charges_e": [{"site": "Ba", "mean": 2.83, "tensor": [[3.23, 0.18, 0.25], [0.25, 2.76, 0.2], [0.27, 0.34, 2.5]]}, {"site": "Cu", "mean": 3.14, "tensor": [[3.11, -0.34, 0.1], [-1.06, 3.66, 1.15], [-0.32, 0.47, 2.66]]}, {"site": "Ru1", "mean": 8.37, "tensor": [[9.29, -0.31, -0.34], [-0.41, 7.52, 0.75], [-0.7, -0.86, 8.3]]}, {"site": "Ru2", "mean": 8.42, "tensor": [[6.61, -1.57, 0.11], [-0.86, 9.4, -2.06], [1.58, 1.19, 9.25]]}, {"site": "O1", "mean": -2.89, "tensor": [[-1.32, -0.01, 0.71], [-0.12, -1.98, 1.79], [0.74, 1.65, -5.36]]}, {"site": "O2", "mean": -2.82, "tensor": [[-3.23, 1.13, 0.88], [1.1, -2.62, -1.09], [1.39, -1.24, -2.62]]}, {"site": "O3", "mean": -2.81, "tensor": [[-3.28, 1.05, -0.12], [1.71, -3.08, 0.26], [-0.86, 0.04, -2.07]]}, {"site": "O4", "mean": -2.99, "tensor": [[-1.9, 0.12, -0.29], [-0.66, -5.19, -1.16], [-0.66, -1.01, -1.87]]}, {"site": "O5", "mean": -2.86, "tensor": [[-4.56, -1.19, -1.4], [-0.59, -2.0, -0.48], [-1.01, -0.42, -2.01]]}]}, "ground_state": {"method": "r²SCAN", "program": "dft", "energy_above_hull_meV_per_atom": 98, "magnetic_order": "ferrimagnetic"}, "notes_on_the_results": {"notes": ["The crystal has no gap in r²SCAN, and a separate run found one of 0.96 eV in HSE06.", "Where the gap without exact exchange is narrow or closed, as it is here, HSE06's electronic permittivity can be far off.", "The remaining notes are on the crystal's structure and ground state.", "The crystal's relaxation began in space group C2/c with 16 atoms in the primitive cell, and didn't keep that symmetry.", "The ground state leaves out spin–orbit coupling, which is strong on Ru, and can change or remove the moments, and with them the order and any gap."]}, "run_times": {"this_property": ["HSE06 single point (16 atoms, 48 k-points, spin-polarised): 1.7 min on 16 vCPUs (Intel Xeon).", "HSE06 DFPT permittivity and Born charges with their ground state (16 atoms, 48 k-points, further k-points of its own for the field's response, spin-polarised): 70 min on 32 vCPUs (Intel Xeon).", "Together these used 38 vCPU-hours."]}}